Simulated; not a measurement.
{"formula": "Nd2Fe15Al2", "space_group": "R-3m", "property": "magnetic ground state among collinear orders", "method": {"name": "r²SCAN", "program": "our DFT code", "known_error": "On metals of V to Ni other than oxides and halides in our tests, it told rightly whether a magnet has a net moment or is an antiferromagnet in 82 of 96, made strong magnets' net moments 14% too large on average, and gave moments to 13 of 22 that have no magnetic order. Its competing phases and elements may have used any of our builds. Put on one zero, their energies agreed within 0.13 meV per atom in nine of ten, but about one magnetic run in fifty ended in another state."}, "notes": ["The moments are spins alone, and a site's is that within a sphere whose radius is about 0.4 of its atom's shortest bond.", "A label such as Fe1 counts that element's sites, in the structure's order.", "Moments that are too large can reverse the polarisation's sign, as they do in iron.", "Nd is calculated as trivalent, with its 4f electrons held in the core, so their moment and levels are left out. Its PAW file is pslibrary's, regenerated with an added f projector that was set by agreement with VASP.", "r²SCAN puts the magnetic metals Cr, Fe and Co too low in energy beside many of their compounds, so one that has been made can seem unstable, most of all where that element is among its competing phases.", "In our tests r²SCAN made most magnetic metals' net moments too large, a few by over half. A weak moment can be several times too large, and even a large one may not be real."], "caution": "Some of these results are doubtful; see the notes after them.", "structure": {"cell": {"a": 8.656, "c": 12.656}, "sites": [["Nd", "6c", 0, 0, 0.3472], ["Fe", "9d", 0.5, 0, 0.5], ["Fe", "18f", 0.2889, 0, 0], ["Fe", "18h", 0.1657, 0.8343, 0.1757], ["Al", "6c", 0, 0, 0.1024]], "relaxed_in": "r²SCAN", "starting_structure": "a calculated one from the Materials Project"}, "values": {"magnetic_order_without_4f_moments": "ferromagnetic", "kind_of_order_is_decided_in_this_method": true, "net_moment_without_4f_moments_μB_per_formula_unit": 37.11, "magnetisation_without_4f_moments_T": 1.58, "site_moments_without_4f_moments_μB": {"Nd": -0.35, "Fe1": 2.51, "Fe2": 2.81, "Fe3": 2.8, "Al": -0.15}, "spin_polarisation_at_fermi_level_percent_without_4f_moments": -59, "list_of_orders": [{"order": "parallel spins", "energy_meV_per_magnetic_atom": 0}, {"order": "spins opposed in half of the Fe1–Fe2 pairs at 2.47 Å, none of the Fe2–Fe2 pairs at 2.50 Å and all of the Fe3–Fe3 pairs at 3.99 Å", "energy_meV_per_magnetic_atom": 111}, {"order": "spins opposed in half of the Fe1–Fe2 pairs at 2.47 Å, all of the Fe2–Fe2 pairs at 2.50 Å and none of the Fe3–Fe3 pairs at 3.99 Å", "energy_meV_per_magnetic_atom": 183}, {"order": "spins opposed in all of the Fe1–Fe2 pairs at 2.47 Å, none of the Fe2–Fe2 pairs at 2.50 Å and none of the Fe3–Fe3 pairs at 3.99 Å", "energy_meV_per_magnetic_atom": 258}]}, "ground_state": {"method": "r²SCAN", "program": "our DFT code", "energy_above_hull_meV_per_atom": 102}, "notes_on_the_results": {"notes": ["By their coarse meshes of k-points, the list's energies can be several meV off.", "The polarisation is averaged over about 0.1 eV, and is negative since it favours the minority spin.", "The opposed moments on Nd are too small to count in the order's name, and over 0.5 μB they would make it ferrimagnetic.", "This is the lowest state found from 14 collinear starts. The list's distances and energies, per Fe, are from rougher runs with fewer k-points, on the structure relaxed from parallel spins. With the two compared states relaxed and with the full k-points, the best other state lies 99 meV per Fe higher. The list leaves out further states, from +190 up."]}}